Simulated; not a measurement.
{"series": "A free film of monoclinic (P2₁/c) ZrO2 with (100) faces, 6 layers of cations thick, at its crystal's own lattice, with n × (HCl taken up) on each face of the cell", "what_changes": "the number n", "about": "These values are gathered from the members' own records, and the series may have further members that aren't given here. A pair of members is compared in the methods that have both. The methods disagree on it if two put it in opposite orders, each by more than any stated margin, and it's otherwise too close to tell if one is within that margin. Signs are counted likewise. A percentage is null where the mean size is within the margin. Agreement between methods doesn't show that they're right.", "quantities": [{"quantity": "the mean surface energy of its two faces, against free HCl at 0 K, in J/m²", "methods_and_checks": ["Single points, in VASP unless another code is named, on r²SCAN+rVV10 structures that the learned potential PET-MAD searched, at 0 K with static nuclei. One-shot HSE06 is HSE06's energy and levels on r²SCAN+rVV10's orbitals, without self-consistency. It hasn't been checked against measurements. A search with twice the effort, from another seed, found a lower form, by over 0.02 J/m², in 3 of 34 films with an ending or moved ions that keep their phase. The largest gain was 0.09 J/m², or 8% of their mean surface energy. The records give the forms so found, but a film with no such start may have missed as much."], "members": [{"member": "n = 1", "r²SCAN+rVV10": 0.752, "r²SCAN": 0.637, "PBEsol": 0.563, "LDA": 0.572, "one-shot HSE06": 0.602, "HSE06": 0.599}, {"member": "n = 2", "r²SCAN+rVV10": -0.238, "r²SCAN": -0.204, "PBEsol": -0.213, "LDA": -0.457, "one-shot HSE06": -0.105, "HSE06": -0.109}], "agreement": {"margin": 0.02, "all methods": {"on_each_member's_sign": {"agree": 2, "disagree": 0}, "on_each_pair's_order": {"agree": 1, "disagree": 0}}, "r²SCAN against r²SCAN+rVV10": {"on_each_member's_sign": {"agree": 2, "disagree": 0}, "on_each_pair's_order": {"agree": 1, "disagree": 0}, "mean_difference": -0.0405, "mean_absolute_difference_as_percent_of_the_mean_size": 15.1, "mean_absolute_difference_in_changes_between_members_as_percent_of_their_mean_size": 15.1}, "PBEsol against r²SCAN+rVV10": {"on_each_member's_sign": {"agree": 2, "disagree": 0}, "on_each_pair's_order": {"agree": 1, "disagree": 0}, "mean_difference": -0.082, "mean_absolute_difference_as_percent_of_the_mean_size": 21.6, "mean_absolute_difference_in_changes_between_members_as_percent_of_their_mean_size": 21.6}, "LDA against r²SCAN+rVV10": {"on_each_member's_sign": {"agree": 2, "disagree": 0}, "on_each_pair's_order": {"agree": 1, "disagree": 0}, "mean_difference": -0.2, "mean_absolute_difference_as_percent_of_the_mean_size": 40.3, "mean_absolute_difference_in_changes_between_members_as_percent_of_their_mean_size": 3.9}, "one-shot HSE06 against r²SCAN+rVV10": {"on_each_member's_sign": {"agree": 2, "disagree": 0}, "on_each_pair's_order": {"agree": 1, "disagree": 0}, "mean_difference": -0.0085, "mean_absolute_difference_as_percent_of_the_mean_size": 28.6, "mean_absolute_difference_in_changes_between_members_as_percent_of_their_mean_size": 28.6}, "HSE06 against r²SCAN+rVV10": {"on_each_member's_sign": {"agree": 2, "disagree": 0}, "on_each_pair's_order": {"agree": 1, "disagree": 0}, "mean_difference": -0.012, "mean_absolute_difference_as_percent_of_the_mean_size": 28.5, "mean_absolute_difference_in_changes_between_members_as_percent_of_their_mean_size": 28.5}}}, {"quantity": "the film's energy over the compound's usual crystal, against free HCl at 0 K, in meV per cation", "methods_and_checks": ["Single points, in VASP unless another code is named, on r²SCAN+rVV10 structures that the learned potential PET-MAD searched, at 0 K with static nuclei. One-shot HSE06 is HSE06's energy and levels on r²SCAN+rVV10's orbitals, without self-consistency. It hasn't been checked against measurements. A search with twice the effort, from another seed, found a lower form, by over 0.02 J/m², in 3 of 34 films with an ending or moved ions that keep their phase. The largest gain was 0.09 J/m², or 8% of their mean surface energy. The records give the forms so found, but a film with no such start may have missed as much."], "members": [{"member": "n = 1", "r²SCAN+rVV10": 216.7, "r²SCAN": 183.6, "PBEsol": 162.1, "LDA": 164.7, "one-shot HSE06": 173.4, "HSE06": 172.5}, {"member": "n = 2", "r²SCAN+rVV10": -68.4, "r²SCAN": -58.8, "PBEsol": -61.4, "LDA": -131.5, "one-shot HSE06": -30.3, "HSE06": -31.4}], "agreement": {"margin": 3.0, "all methods": {"on_each_member's_sign": {"agree": 2, "disagree": 0}, "on_each_pair's_order": {"agree": 1, "disagree": 0}}, "r²SCAN against r²SCAN+rVV10": {"on_each_member's_sign": {"agree": 2, "disagree": 0}, "on_each_pair's_order": {"agree": 1, "disagree": 0}, "mean_difference": -11.7, "mean_absolute_difference_as_percent_of_the_mean_size": 15.0, "mean_absolute_difference_in_changes_between_members_as_percent_of_their_mean_size": 15.0}, "PBEsol against r²SCAN+rVV10": {"on_each_member's_sign": {"agree": 2, "disagree": 0}, "on_each_pair's_order": {"agree": 1, "disagree": 0}, "mean_difference": -23.8, "mean_absolute_difference_as_percent_of_the_mean_size": 21.6, "mean_absolute_difference_in_changes_between_members_as_percent_of_their_mean_size": 21.6}, "LDA against r²SCAN+rVV10": {"on_each_member's_sign": {"agree": 2, "disagree": 0}, "on_each_pair's_order": {"agree": 1, "disagree": 0}, "mean_difference": -57.5, "mean_absolute_difference_as_percent_of_the_mean_size": 40.4, "mean_absolute_difference_in_changes_between_members_as_percent_of_their_mean_size": 3.9}, "one-shot HSE06 against r²SCAN+rVV10": {"on_each_member's_sign": {"agree": 2, "disagree": 0}, "on_each_pair's_order": {"agree": 1, "disagree": 0}, "mean_difference": -2.6, "mean_absolute_difference_as_percent_of_the_mean_size": 28.6, "mean_absolute_difference_in_changes_between_members_as_percent_of_their_mean_size": 28.6}, "HSE06 against r²SCAN+rVV10": {"on_each_member's_sign": {"agree": 2, "disagree": 0}, "on_each_pair's_order": {"agree": 1, "disagree": 0}, "mean_difference": -3.6, "mean_absolute_difference_as_percent_of_the_mean_size": 28.5, "mean_absolute_difference_in_changes_between_members_as_percent_of_their_mean_size": 28.5}}}, {"quantity": "the film's gap, in eV", "methods_and_checks": ["Single points, in VASP unless another code is named, on r²SCAN+rVV10 structures that the learned potential PET-MAD searched, at 0 K with static nuclei. One-shot HSE06 is HSE06's energy and levels on r²SCAN+rVV10's orbitals, without self-consistency. The crystals' ionisation energies in HSE06, one-shot or self-consistent, against 9 from photoemission on oxides and GaN: 7% off on average (our mark is 10%), and 3 are too large in size; the changes between them are 71% off (mark 50%), and 24 of 27 go the right way. This missed our marks. A search with twice the effort, from another seed, found a lower form, by over 0.02 J/m², in 3 of 34 films with an ending or moved ions that keep their phase. The largest gain was 0.09 J/m², or 8% of their mean surface energy. The records give the forms so found, but a film with no such start may have missed as much. With hydrogen on the faces, the levels depend on which of several nearly tied arrangements is lowest. In 33 of our first 94 watered films with several forms, those within 0.1 eV of each other differed by over 0.5 eV in the vacuum's step, and by up to 1.9 eV, or 30% of an ionisation energy. One-shot gaps are wider than self-consistent ones by 10% in TiO2, 32% in CeO2, and within 5% of them in our other compounds that had both."], "members": [{"member": "n = 1", "r²SCAN+rVV10": 3.86, "one-shot HSE06": 5.01, "HSE06": 4.86}, {"member": "n = 2", "r²SCAN+rVV10": 3.64, "one-shot HSE06": 4.72, "HSE06": 4.56}], "agreement": {"margin": 0.05, "all methods": {"on_each_member's_sign": {"agree": 2, "disagree": 0}, "on_each_pair's_order": {"agree": 1, "disagree": 0}}, "one-shot HSE06 against r²SCAN+rVV10": {"on_each_member's_sign": {"agree": 2, "disagree": 0}, "on_each_pair's_order": {"agree": 1, "disagree": 0}, "mean_difference": 1.11, "mean_absolute_difference_as_percent_of_the_mean_size": 29.7, "mean_absolute_difference_in_changes_between_members_as_percent_of_their_mean_size": 31.8}, "HSE06 against r²SCAN+rVV10": {"on_each_member's_sign": {"agree": 2, "disagree": 0}, "on_each_pair's_order": {"agree": 1, "disagree": 0}, "mean_difference": 0.96, "mean_absolute_difference_as_percent_of_the_mean_size": 25.6, "mean_absolute_difference_in_changes_between_members_as_percent_of_their_mean_size": 36.4}}}, {"quantity": "the crystal's ionisation energy through the film's faces, as their mean, in eV", "methods_and_checks": ["Single points, in VASP unless another code is named, on r²SCAN+rVV10 structures that the learned potential PET-MAD searched, at 0 K with static nuclei. One-shot HSE06 is HSE06's energy and levels on r²SCAN+rVV10's orbitals, without self-consistency. The crystals' ionisation energies in HSE06, one-shot or self-consistent, against 9 from photoemission on oxides and GaN: 7% off on average (our mark is 10%), and 3 are too large in size; the changes between them are 71% off (mark 50%), and 24 of 27 go the right way. This missed our marks. A search with twice the effort, from another seed, found a lower form, by over 0.02 J/m², in 3 of 34 films with an ending or moved ions that keep their phase. The largest gain was 0.09 J/m², or 8% of their mean surface energy. The records give the forms so found, but a film with no such start may have missed as much. With hydrogen on the faces, the levels depend on which of several nearly tied arrangements is lowest. In 33 of our first 94 watered films with several forms, those within 0.1 eV of each other differed by over 0.5 eV in the vacuum's step, and by up to 1.9 eV, or 30% of an ionisation energy. One-shot gaps are wider than self-consistent ones by 10% in TiO2, 32% in CeO2, and within 5% of them in our other compounds that had both."], "members": [{"member": "n = 1", "r²SCAN+rVV10": 8.69, "one-shot HSE06": 9.42, "HSE06": 9.47}, {"member": "n = 2", "r²SCAN+rVV10": 8.64, "one-shot HSE06": 9.38, "HSE06": 9.41}], "agreement": {"margin": 0.05, "all methods": {"on_each_member's_sign": {"agree": 2, "disagree": 0}, "on_each_pair's_order": {"agree": 0, "disagree": 0, "too_close_to_tell": 1}}, "one-shot HSE06 against r²SCAN+rVV10": {"on_each_member's_sign": {"agree": 2, "disagree": 0}, "on_each_pair's_order": {"agree": 0, "disagree": 0, "too_close_to_tell": 1}, "mean_difference": 0.735, "mean_absolute_difference_as_percent_of_the_mean_size": 8.5, "mean_absolute_difference_in_changes_between_members_as_percent_of_their_mean_size": null}, "HSE06 against r²SCAN+rVV10": {"on_each_member's_sign": {"agree": 2, "disagree": 0}, "on_each_pair's_order": {"agree": 0, "disagree": 0, "too_close_to_tell": 1}, "mean_difference": 0.775, "mean_absolute_difference_as_percent_of_the_mean_size": 8.9, "mean_absolute_difference_in_changes_between_members_as_percent_of_their_mean_size": null}}}, {"quantity": "the energy of the change from the bare film, against free HCl at 0 K, in eV for each (HCl taken up)", "methods_and_checks": ["Single points, in VASP unless another code is named, on r²SCAN+rVV10 structures that the learned potential PET-MAD searched, at 0 K with static nuclei. One-shot HSE06 is HSE06's energy and levels on r²SCAN+rVV10's orbitals, without self-consistency. It hasn't been checked against measurements. A search with twice the effort, from another seed, found a lower form, by over 0.02 J/m², in 3 of 34 films with an ending or moved ions that keep their phase. The largest gain was 0.09 J/m², or 8% of their mean surface energy. The records give the forms so found, but a film with no such start may have missed as much."], "members": [{"member": "n = 1", "r²SCAN+rVV10": -2.072, "r²SCAN": -1.891, "PBEsol": -1.788, "LDA": -2.154, "one-shot HSE06": -1.771, "HSE06": -1.773}, {"member": "n = 2", "r²SCAN+rVV10": -1.891, "r²SCAN": -1.672, "PBEsol": -1.564, "LDA": -1.966, "one-shot HSE06": -1.496, "HSE06": -1.498}], "agreement": {"margin": 0.03, "all methods": {"on_each_member's_sign": {"agree": 2, "disagree": 0}, "on_each_pair's_order": {"agree": 1, "disagree": 0}}, "r²SCAN against r²SCAN+rVV10": {"on_each_member's_sign": {"agree": 2, "disagree": 0}, "on_each_pair's_order": {"agree": 1, "disagree": 0}, "mean_difference": 0.2, "mean_absolute_difference_as_percent_of_the_mean_size": 10.1, "mean_absolute_difference_in_changes_between_members_as_percent_of_their_mean_size": 21.0}, "PBEsol against r²SCAN+rVV10": {"on_each_member's_sign": {"agree": 2, "disagree": 0}, "on_each_pair's_order": {"agree": 1, "disagree": 0}, "mean_difference": 0.305, "mean_absolute_difference_as_percent_of_the_mean_size": 15.4, "mean_absolute_difference_in_changes_between_members_as_percent_of_their_mean_size": 23.8}, "LDA against r²SCAN+rVV10": {"on_each_member's_sign": {"agree": 2, "disagree": 0}, "on_each_pair's_order": {"agree": 1, "disagree": 0}, "mean_difference": -0.0785, "mean_absolute_difference_as_percent_of_the_mean_size": 4.0, "mean_absolute_difference_in_changes_between_members_as_percent_of_their_mean_size": 3.9}, "one-shot HSE06 against r²SCAN+rVV10": {"on_each_member's_sign": {"agree": 2, "disagree": 0}, "on_each_pair's_order": {"agree": 1, "disagree": 0}, "mean_difference": 0.348, "mean_absolute_difference_as_percent_of_the_mean_size": 17.6, "mean_absolute_difference_in_changes_between_members_as_percent_of_their_mean_size": 51.9}, "HSE06 against r²SCAN+rVV10": {"on_each_member's_sign": {"agree": 2, "disagree": 0}, "on_each_pair's_order": {"agree": 1, "disagree": 0}, "mean_difference": 0.346, "mean_absolute_difference_as_percent_of_the_mean_size": 17.5, "mean_absolute_difference_in_changes_between_members_as_percent_of_their_mean_size": 51.9}}}, {"quantity": "the mean surface stress, in N/m", "methods_and_checks": ["Single points, in VASP unless another code is named, on r²SCAN+rVV10 structures that the learned potential PET-MAD searched, at 0 K with static nuclei. One-shot HSE06 is HSE06's energy and levels on r²SCAN+rVV10's orbitals, without self-consistency. It hasn't been checked against measurements. A search with twice the effort, from another seed, found a lower form, by over 0.02 J/m², in 3 of 34 films with an ending or moved ions that keep their phase. The largest gain was 0.09 J/m², or 8% of their mean surface energy. The records give the forms so found, but a film with no such start may have missed as much."], "members": [{"member": "n = 1", "r²SCAN+rVV10": -0.57}, {"member": "n = 2", "r²SCAN+rVV10": -0.86}]}]}